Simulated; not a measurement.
{"formula": "Y6Ir2Te3Se", "space_group": "C2/m", "property": "orbital make-up of the electronic states", "method": {"name": "r²SCAN+rVV10, with Löwdin's projections of the states", "program": "our DFT code", "known_error": "In our tests on 61 crystals, our DFT code and VASP agreed within 0.05 eV on a centre and 1 point on a share nine times in ten, but another choice of orbitals often changes a share by 10 to 60% of itself, and typically moves a centre by 0.1 eV, or by 0.3 for an early metal's d and 0.7 for a metal's p."}, "notes": ["Our DFT code projects the states on free atoms' orbitals, made orthogonal by Löwdin's method, and our own script averages over energy, so counts and shares are approximate.", "A shell's centre is the mean energy of the middle 80% of its filled states, over all its element's atoms, and its marks are the means around their 10% and 90% points. Its count includes its share of the bonds, so a formally empty shell has one too.", "Energies are from the Fermi level, and states are counted down to −12 eV, or −17 for Y 4d, Te 5s, Te 5p and Se 4p. A shell may have gaps between its marks, so its centre is a mean and needn't be a level. Weight in a distant band can pull a mark far out, and the centre too.", "Densities of states are of both spins, and are converged to about 5%, except beside narrow peaks and in dips. Those at the Fermi level are averaged over about 0.1 eV, so beside a steep edge they take in its tail.", "The rest of the states lies in shells that aren't named, such as most elements' outer s, or in no orbital, as between the atoms. Most metals' empty p shells aren't projected on, so their neighbours' counts and shares take in part of that weight.", "The d shell of Y is wide enough to take in part of the neighbours' states, so its weight in the filled states and at the Fermi level can be too high.", "These states are calculated without spin–orbit coupling, which would split Ir 5d, Se 4p and Te 5p."], "structure": {"cell": {"a": 18.706, "b": 4.143, "c": 8.604, "beta": 106.21}, "sites": [["Y", "4i", 0.1683, 0, 0.6319], ["Y", "4i", 0.1746, 0, 0.0674], ["Y", "4i", 0.4816, 0, 0.252], ["Ir", "4i", 0.3306, 0, 0.1547], ["Te", "2a", 0, 0, 0], ["Te", "4i", 0.3409, 0, 0.6535], ["Se", "2c", 0, 0, 0.5]], "relaxed_in": "r²SCAN+rVV10", "starting_structure": "a calculated one from the Alexandria database"}, "values": {"filled_shells": {"Y 4d": {"electrons_per_atom": 2.0, "centre_eV": -3.01, "lower_mark_eV": -6.8, "upper_mark_eV": -0.4}, "Ir 5d": {"electrons_per_atom": 8.2, "centre_eV": -2.66, "lower_mark_eV": -3.5, "upper_mark_eV": -2.1}, "Te 5s": {"electrons_per_atom": 1.7, "centre_eV": -11.96, "lower_mark_eV": -12.5, "upper_mark_eV": -11.0}, "Te 5p": {"electrons_per_atom": 4.6, "centre_eV": -3.54, "lower_mark_eV": -5.0, "upper_mark_eV": -2.1}, "Se 4p": {"electrons_per_atom": 4.7, "centre_eV": -4.63, "lower_mark_eV": -5.5, "upper_mark_eV": -3.2}}, "states_at_the_fermi_level_per_eV_per_atom": 0.33, "mean_states_per_eV_per_atom_in_ranges_from_the_fermi_level": {"−1.5 to 0 eV": 0.22, "−0.3 to 0 eV": 0.35, "0 to 0.3 eV": 0.52, "0 to 1.5 eV": 0.53}, "shares_at_the_fermi_level_percent": {"Y 4d": 69, "Te 5p": 7, "Ir 5d": 4, "Se 4p": 1, "the rest": 19}, "states_at_the_fermi_level_per_eV_per_atom_of_its_element": {"Y 4d": 0.45, "Ir 5d": 0.07, "Te 5s": 0.006, "Te 5p": 0.086, "Se 4p": 0.034}}, "ground_state": {"method": "r²SCAN+rVV10", "program": "our DFT code", "energy_above_hull_meV_per_atom": 21, "magnetic_order": "none"}, "notes_on_the_results": {"notes": ["Within 1.5 eV of the Fermi level the density of states, per eV and atom and averaged over about 0.1 eV, is highest (0.63) at +0.50 eV. It stays above half of that from −0.03 to +0.88 eV. Unaveraged, it is under 0.002, as in a gap or a very light band, from about −1.47 to −1.07 eV.", "The remaining notes are on the crystal's structure and ground state.", "Spin–orbit coupling takes the ground state's density of states at the Fermi level from 0.33 to 0.26 per eV per atom."]}, "run_times": {"this_property": ["Our DFT code, r²SCAN+rVV10 single point with density of states (12 atoms, 405 k-points, 2,048-point k-mesh for the density of states): 1.8 min on 16 vCPUs (AMD EPYC)."]}}